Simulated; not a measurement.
{"defect": "interstitial O", "place": "2.5 Å into the Si₀.₇₅Ge₀.₂₅ from interface 1, strained Si₀.₇₅Ge₀.₂₅(001) under SiO₂", "stack": "SiO₂ on strained Si₀.₇₅Ge₀.₂₅(001)", "series": ["interstitial O in a stack of SiO₂ on strained Si₀.₇₅Ge₀.₂₅(001), by its depth at interface 1, strained Si₀.₇₅Ge₀.₂₅(001) under SiO₂"], "model": "The clean cell has 208 atoms and is 10.9 × 10.9 Å in the plane. It repeats 18 Å of Si₀.₇₅Ge₀.₂₅ and 12 Å of amorphous SiO₂, with no vacuum. In the plane the Si₀.₇₅Ge₀.₂₅ has r²SCAN's lattice constant of Si (a = 5.444 Å). The alloy is ordered, but its atoms that bond to the film's anions are all Si, and so are those that bear H. Its band edges are those of a 16-atom cell of another order, which in r²SCAN lay within 0.06 eV (about 10% of the gap) of the mean of six random 64-atom ones. The film is one small, fully bonded network of about 2.2 g/cm³, which stands in for the glass. The channel's atoms with one, two and three bonds to O number 2, 5 and 2 at interface 1, and 2, 5 and 0 at interface 2. The cell has the bonds of a model of SiO₂ on Si(001). That is one of 48 networks that were annealed by switching bonds under a model of springs, with six H atoms on chosen sorts of site. The learned potential PET-MAD relaxed the lowest, and r²SCAN chose among eight for a low energy, a clean gap, a small field in the channel and a usual density. The cell was aged until 47 anneals and pushes with PET-MAD proposed nothing that r²SCAN put 0.01 eV lower. r²SCAN then relaxed its atoms and its period. A real interface has many local structures, and this is only one. The disorder of so small a cell leaves a built-in field of about 0.5 V/nm in the film, in HSE06, which shifts its levels with depth. The alloy's order has two planes of pure Si and two of half Ge in turn, which a trend with depth will follow. The three planes beside interface 2 have no Ge.", "method": "Plane-wave PAW DFT in our DFT code, with waves that fade out about a cutoff of 510 eV and end at 561, the one k-point (¼, ¼, ¼) and 0.01 eV of Gaussian smearing. The meta-GGA r²SCAN and the screened hybrid HSE06 each relaxed all the atoms, at a fixed lattice. The learned potential PET-MAD, which knows no charge, relaxed 70 starts near this site and proposed 25 forms. Rough neutral single points, and then the relaxed states' orbitals, suggested which charges could be stable with the Fermi level between about -0.3 and 1.2 eV on HSE06's scale below. No charge past ±4 was tried, nor past ±2 in a cell that differs from the clean one only by an O atom or an added H. r²SCAN relaxed the likeliest forms, and some that were built by rule, with the charge +1 or 0. In each charge that it held, it also relaxed any new form among the lowest two that another learned potential found from those forms and 32 or more distortions. That search had two rounds, whose starts and forms are counted together, repeats included. The second had more and other distortions, and handed up to twice as many forms to r²SCAN. HSE06 relaxed the lowest of them and further starts, with the charge +1 or 0. Each charge's lowest state was then solved again, in every functional, with a free spin and a search for lower electronic states. A charge counts only if it stays at the defect. Its periodic images are removed by this study's own solution of Komsa and Pasquarello's model, with a Gaussian charge and a fitted dipole between layers of calculated permittivity, lined up at the far atoms. As a check, HSE06 relaxed each state again in a cell of twice the area, without that search. A layer's band edges are calculated apart, in the same functional on a k-mesh, and lined up by the potential at its inner atoms. They are the bulk material's, and lack a thin layer's confinement, though a monolayer's are those of the lone sheet. A crystal's have r²SCAN's shift from spin–orbit coupling, which nothing else has, and a glass's lie in the tails of its bands. No energy has vibrations or temperature.", "known_errors": "Against 10 measured levels of dangling bonds at Si and SiC under SiO₂, HSE06 was 0.58 eV off on average (28% of the gap). That failed our check, as it did no better between like cases than predicting no change. On Si its +1/0 levels were on average 0.31 eV too low (28%), and its 0/−1 levels 0.13 eV too high (12%). On SiC those of a C adatom over a second-layer C, which may not be the measured centre, were 2.01 eV too high (62%). Against 46 measured levels of main-group defects in bulk crystals, placed in the middle of such stacks' channels, HSE06 gave a value for 43, and was 0.13 eV off on average (7% of the gap). That missed our marks, but beat predicting no change between like cases. Against 24 measured levels of transition metals placed likewise, HSE06 was 0.18 eV off on average (13% of the gap). That passed our check. Against 9 measured levels in insulators, which are less surely assigned, HSE06 gave a value for 7, and was 0.54 eV off on average (8% of the insulator's calculated gap), mostly too low. That missed our marks, but beat predicting no change between like cases. Against 36 measured valence offsets at insulators, HSE06 was 0.73 eV off on average (36% of their size), mostly too low. That missed our marks, but beat predicting no change between like cases. HSE06's isotropic hyperfine couplings were a median of 22% from 9 measured ones. That missed our marks, but beat predicting no change between like cases. A 4×4 k-mesh moved r²SCAN's formation energies of seven defects by up to 0.03 eV (about 1%) in a stack on Si that is 12 Å wide, and a Si vacancy's by 0.18 eV (about 5%) in one of 11 Å. The search for forms had one round unless the method says two, and it can miss a lower one, above all in a glass. After one round, a harder search put some charge over 0.1 eV lower in r²SCAN in 18 of 70 random defects, by 0.55 eV on average (19% of those formation energies) and up to 1.3. After two, a third round did so in 8 of 50 others, by 0.47 eV on average (23% of those formation energies) and up to 1.0. A state with fewer than two unpaired electrons had our DFT code's light search for lower electronic states, and its standard one lowered none of 180 such states. In 139 defects, VASP's r²SCAN levels on the same structures differed by 0.02 eV on average (0.8% of the first layer's HSE06 gap).", "notes": ["A cell of twice the area moves HSE06's energy of charge 0 by +0.18 eV, so the values aren't converged to better than that.", "None of the other charges that were tried gave HSE06 a deep level in that range. This cell can't show a shallow level."], "conventions": "Edges, levels and orbitals count from each functional's own valence edge of Si₀.₇₅Ge₀.₂₅, where that layer comes nearest to the defect. A formation energy has the Fermi level there, and exchanges atoms with O₂ molecules. Atoms keep their numbers in the clean stack. The near atoms' places count from the defect's centre, with z across the layers. Each is at its periodic image nearest that, so a bond may cross the cell's edge. An IAO charge is an atom's charge in our DFT code's intrinsic atomic orbitals.", "band_edges_eV": {"HSE06": {"Si₀.₇₅Ge₀.₂₅": {"valence": 0.0, "conduction": 0.91}, "amorphous SiO₂": {"valence": -3.74, "conduction": 3.73}}, "HISS": {"Si₀.₇₅Ge₀.₂₅": {"valence": 0.0, "conduction": 1.17}, "amorphous SiO₂": {"valence": -4.26, "conduction": 4.28}}, "TASK": {"Si₀.₇₅Ge₀.₂₅": {"valence": 0.0, "conduction": 0.84}, "amorphous SiO₂": {"valence": -3.56, "conduction": 4.94}}, "r²SCAN": {"Si₀.₇₅Ge₀.₂₅": {"valence": 0.0, "conduction": 0.57}, "amorphous SiO₂": {"valence": -3.14, "conduction": 3.22}}, "G₀W₀ from HSE06, in the bulk crystal, on HSE06's scale, with no like correction to the defect's levels": {"known_error": "G₀W₀'s edges aren't shown to be better than the hybrids'. It has no vertex terms or vibrations, its gap of Si is 1.41 eV, or 26% over the 1.12 measured at room temperature, and a start from r²SCAN made seven crystals' gaps 6 to 15% narrower.", "Si₀.₇₅Ge₀.₂₅": {"valence": -0.55, "conduction": 0.63}}}, "lowest held charges as the Fermi level rises through the gap of Si₀.₇₅Ge₀.₂₅": {"HSE06": ["0"], "HISS": ["0"], "TASK": ["0"], "r²SCAN": ["0"]}, "charge_states": [{"charge": "0", "formation_energy_eV": {"HSE06": -3.14, "HISS": -3.45, "r²SCAN": -3.3}, "in_HSE06": {"net_spin_moment_mu_B": 0, "atoms": [{"atom": "O209", "bonds_angstrom": {"Si88": 1.625, "Si96": 1.632}, "bond_angles_degrees": [152.7], "iao_charge": -0.9}, {"atom": "Si88", "bonds_angstrom": {"O209": 1.625, "Si80": 2.332, "Si75": 2.341, "Ge91": 2.345}, "bond_angles_degrees": [96.4, 108.6, 109.7, 112.2, 114.6, 114.8], "iao_charge": 0.6, "iao_charge_in_the_clean_stack": 0.03}, {"atom": "Si96", "bonds_angstrom": {"O209": 1.632, "Si104": 2.278, "Si87": 2.312, "Ge103": 2.346}, "bond_angles_degrees": [101.9, 103.1, 108.3, 110.0, 114.2, 117.9], "iao_charge": 0.48, "iao_charge_in_the_clean_stack": -0.08}], "new_bonds_angstrom": {"Si88–O209": 1.63, "Si96–O209": 1.63}, "broken_bonds_angstrom": {"Si88–Si96": 3.16}, "largest_move_of_a_host_atom_angstrom": {"within 5 Å": 0.45, "beyond": 0.28}, "included_correction_for_periodic_images_eV": 0.0, "near_atoms_angstrom": {"O209": [0.0, 0.0, 0.0], "Si88": [0.81, -0.75, -1.19], "Si96": [-1.07, 1.1, 0.56], "Ge91": [2.18, -2.05, 0.2], "Si104": [0.28, 2.54, 1.68], "Ge103": [-2.31, -0.12, 2.13], "Si80": [-0.69, -1.97, -2.5], "Si75": [1.96, 0.75, -2.57], "Si87": [-2.23, 2.22, -1.1], "O196": [0.92, 1.71, 2.94], "Ge95": [-3.27, -1.59, 0.33], "O191": [0.47, -0.84, 3.69], "Si89": [1.81, 3.39, 0.09], "Si85": [-2.05, -3.18, -1.03], "Si131": [1.55, 0.38, 3.63], "O190": [2.85, -0.13, 2.83], "Si99": [3.63, -0.76, 1.56]}}, "change of HSE06's formation energy in a cell of twice the area, eV": 0.18, "higher_forms_without_the_electronic_search": {"r²SCAN": [{"eV_higher": 0.34, "net_spin_moment_mu_B": 0, "new_bonds_angstrom": {"Si87–O209": 1.63, "Si96–O209": 1.63}, "broken_bonds_angstrom": {"Si87–Si96": 3.15}}, {"eV_higher": 0.42, "net_spin_moment_mu_B": 0, "new_bonds_angstrom": {"Si88–O209": 1.64, "Si89–Si96": 2.36, "Si96–O209": 1.65, "Ge103–Si104": 2.47}, "broken_bonds_angstrom": {"Si88–Si96": 2.95, "Si89–Si104": 3.56, "Si96–Ge103": 3.59}}, {"eV_higher": 0.7, "net_spin_moment_mu_B": 0, "new_bonds_angstrom": {"Si80–O209": 1.62, "Si88–O209": 1.62}, "broken_bonds_angstrom": {"Si80–Si88": 3.16}}, {"eV_higher": 0.84, "net_spin_moment_mu_B": 0, "new_bonds_angstrom": {"Si88–O209": 1.63, "Ge91–O209": 1.8}, "broken_bonds_angstrom": {"Si88–Ge91": 3.18}}, {"eV_higher": 1.03, "net_spin_moment_mu_B": 0, "new_bonds_angstrom": {"Ge91–O209": 1.82, "Si102–O209": 1.63}, "broken_bonds_angstrom": {"Ge91–Si102": 3.03}}, {"eV_higher": 1.33, "net_spin_moment_mu_B": 0, "new_bonds_angstrom": {"Si96–O209": 1.64, "Ge103–O209": 1.78}, "broken_bonds_angstrom": {"Si96–Ge103": 3.2}}]}}], "to_add_to_HSE06's_formation_energies_eV": {"with O from amorphous SiO₂ that is in equilibrium with the element Si": 4.29}, "charges_tried_and_not_held": {"HSE06": {"+1": "a hole lay in the stack's own filled states, wholly or in part"}, "r²SCAN": {"+1": "a hole lay in the stack's own filled states, wholly or in part"}}, "agreement_of_the_functionals": {"formation_energies_of_one_sign": "1 of 1"}, "run_times": ["r²SCAN relaxation in our DFT code, 12 runs (208 to 209 atoms): 37 to 331 s each on 16 vCPUs (AMD EPYC, AMD EPYC 9755, Intel Xeon).", "search of the defect's forms with the learned potential PET-MAD, 2 runs (209 atoms): 300 to 405 s each on 16 vCPUs (AMD EPYC).", "r²SCAN single point with a search for lower states in our DFT code, 2 runs (208 to 209 atoms): 97 to 115 s each on 16 vCPUs (AMD EPYC).", "r²SCAN rough single points on the proposed forms in our DFT code, 6 runs (209 atoms): 17 to 153 s each on 16 vCPUs (AMD EPYC, Intel Xeon).", "relaxations with a learned potential, and not DFT, 2 runs (209 atoms): 6 to 9 s each on one shared H100.", "HSE06 relaxation in our DFT code, 2 runs (208 to 209 atoms): 221 to 692 s each on 16 vCPUs (AMD EPYC).", "HSE06 single point with a search for lower states in our DFT code (208 atoms): 34 s on one H100.", "HSE06 relaxation in our DFT code (209 atoms): 14 s on one H100.", "HSE06 single point with a search for lower states in our DFT code (209 atoms): 404 s on 32 vCPUs (AMD EPYC).", "HISS single point with a search for lower states in our DFT code (209 atoms): 412 s on 32 vCPUs (AMD EPYC).", "HISS single point with a search for lower states in our DFT code (208 atoms): 58 s on one H200.", "TASK single point with a search for lower states in our DFT code, 2 runs (208 to 209 atoms): 89 to 91 s each on 16 vCPUs (AMD EPYC).", "HSE06 relaxation in our DFT code (416 atoms): 40 s on one H200.", "HSE06 relaxation in our DFT code (417 atoms): 585 s on 32 vCPUs (AMD EPYC)."]}